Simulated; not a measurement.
{"formula": "Rb2PuBr4Cl2", "space_group": "C2/m", "property": "electric field gradients and quadrupole couplings", "method": {"name": "r²SCAN+U (U = 1 eV on Pu)", "program": "dft", "known_error": "In our tests on 74 crystals, none a known magnet or with a U, 83 quadrupole couplings lay typically 10% from the measured ones, but small ones can be far off, and in four salts with nearly degenerate d orbitals Fe's Mössbauer splittings were mostly 1.6 to 3 times too large."}, "notes": ["The gradients are for atoms at rest. Vzz is the tensor's principal value of largest size. A coupling is the size of eQVzz/h, for the isotope's tabulated quadrupole moment Q (Stone, IAEA, INDC(NDS)-0833, 2021).", "Spin–orbit coupling is left out, which can move the gradients at and beside Pu. In our tests it moved some heavy elements' by next to nothing, and Bi's in Bi₂Se₃ by over half.", "The gradients are those of the magnetic state, whose order, uneven filling of the orbitals or slight distortion can give a site a gradient or an asymmetry that the structure's symmetry forbids. Where it makes a site's atoms differ, the largest is given. An NQR line leaves out the hyperfine field of that order, which would split it.", "The remaining notes are on the crystal's structure and ground state.", "r²SCAN+U can choose the wrong magnetic order, or give one to a crystal that really has none."], "caution": "The crystal's structure or ground state is in some doubt; see the notes after the results.", "structure": {"cell": {"a": 12.759, "b": 7.656, "c": 6.44, "beta": 97.14}, "sites": [["Rb", "4i", 0.3387, 0, 0.7206], ["Pu", "2a", 0, 0, 0], ["Br", "8j", 0.0979, 0.2555, 0.7886], ["Cl", "4i", 0.1558, 0, 0.2978]], "relaxed_in": "r²SCAN+U (U = 1 eV on Pu)", "starting_structure": "a calculated one from the Alexandria database"}, "values": {"sites": {"Rb": {"Vzz_1e21_V_per_m2": -1.28, "asymmetry": 0.07, "isotope": "87Rb", "quadrupole_coupling_size_MHz": 4.12, "highest_NQR_line_MHz": 2.06}, "Pu": {"Vzz_1e21_V_per_m2": null}, "Br": {"Vzz_1e21_V_per_m2": 11.0, "asymmetry": 0.2, "isotope": "79Br", "quadrupole_coupling_size_MHz": 82.4, "highest_NQR_line_MHz": 41.5}, "Cl": {"Vzz_1e21_V_per_m2": 5.17, "asymmetry": 0.36, "Vzz_axis": "towards a neighbouring Pu", "isotope": "35Cl", "quadrupole_coupling_size_MHz": 10.2, "highest_NQR_line_MHz": 5.21}}}, "ground_state": {"method": "r²SCAN+U", "program": "dft", "energy_above_hull_meV_per_atom": 8, "magnetic_order": "antiferromagnetic"}, "notes_on_the_results": {"notes": ["In 10²¹ V/m², Vzz comes out as −23.4 (asymmetry 0.45) at Pu. That isn't given as a value, since the f shell may be partly filled, and this calculation can't be relied on for which of its orbitals are filled.", "By Löwdin's projections, Cl's p orbital along the axis of Vzz holds 1.75 electrons, and the two across it 1.85 each on average. These counts move charge from anions to cations, so they compare only between sites with like neighbours, and to about 0.03 electron. In our tests an imbalance of under 0.2 electron followed the gradient poorly.", "The remaining notes are on the crystal's structure and ground state.", "The ground state's moments on plutonium are the spins alone, without the orbital moments that spin–orbit coupling brings. The real moments on plutonium, and their order, may be quite different, or they may vanish.", "The electrons with a U may settle in several states, and this is the lowest that a search found in this cell."]}, "run_times": {"this_property": ["r²SCAN+U single point with electric field gradients (18 atoms, 96 k-points, spin-polarised): 72 s on 16 vCPUs (Intel Xeon).", "r²SCAN+U single point (18 atoms, 96 k-points, spin-polarised): 71 s on 16 vCPUs (Intel Xeon).", "Together these used 38 vCPU-minutes."]}}